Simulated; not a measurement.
{"step": "CH3CH* → CH3* + CH*", "face": "Rh(111)", "about": "Part of a network of reactions for the thermal atomic layer deposition of Rh on itself. The slab was cut from the crystal at rev-vdW-DF2's lattice (a = 3.811 Å), and is 6.6 Å thick, with its lowest 50% of atoms held. In rev-vdW-DF2's tests of this slab with Cl, CO and an adatom, a finer k-mesh than the energies' moved an energy of adsorption by up to 0.01 eV (0.6%), a wider cell (where the site was the same) by 0.04 eV (2.1%), and more held layers by 0.06 eV (3.0%), where the percentages are of those energies' mean size. The clean slab has no moment in rev-vdW-DF2, but r²SCAN+rVV10 has a magnetic state that is 3 meV an atom lower, which isn't used.", "method": "Plane-wave PAW DFT in our DFT code. rev-vdW-DF2 made the structures and vibrations, from starts that learned potentials proposed, and r²SCAN+rVV10, optB88-vdW and RPBE are single points on those structures. optB88-vdW is close kin to rev-vdW-DF2, so their agreement shows little, and RPBE has no dispersion, so it binds large fragments too weakly. A star marks what is adsorbed. Each fragment is alone in its cell on a clean face, where a film that grows is crowded and rough. Energies are electronic, with no zero-point energy unless they say so. The slab is Rh64, with its lowest 32 atoms held, in a cell of 1.01 nm² by 22.5 Å, with a dipole correction. Its k-mesh is 2×2 shifted for structures and 3×3 shifted for energies, which are extrapolated from a Gaussian smearing of 0.2 eV. Each energy had a search for lower electronic states. rev-vdW-DF2's also tested for a magnet, and the other methods have spin only where it found one. Wavenumbers are with the slab held still, so by the reduced mass the stretch of a bond to one of its atoms is too low, by up to about half where that atom is much the lighter. Reactants and products are each at their lowest found, and apart, from runs that aren't among those timed here. Atoms count as bonded within 1.22 times the sum of their covalent radii plus 0.1 Å, and hollows of different stacking aren't told apart.", "search": "The learned potential PET-MAD began 18 scans and 40 guesses with the bonds half made, and refined the lowest, which it also tried at 24 other places. Another learned potential climbed from 32 copies of the lowest tops. DFT tried 2 of the lowest paths, and a lower one may exist. Moves between sites and conformers are taken to be faster than the step. One calculator jumped between all these structures, which is the likely cause of any warning on its trajectory's energy.", "known_errors": ["Against 15 barriers of small molecules on Ru, Rh, Ir and NiAl, derived from measurements (three are those of functionals that match molecular beams, one of them RPBE), the mean absolute error was 0.41 eV (46% of the mean size) in rev-vdW-DF2, 0.50 (55%) in r²SCAN+rVV10, 0.35 (39%) in optB88-vdW and 0.16 (18%) in RPBE. On average rev-vdW-DF2 put the 7 from the gas 0.56 eV (77%) too low, the 5 splittings on the surface 0.29 eV (31%) too low and the 3 recombinations 0.28 eV (22%) too high. In rev-vdW-DF2, 29 differences between them of over 0.2 eV (0.87 on average) were 58% off, and 86% had the right sign. So rev-vdW-DF2 missed our pass mark (0.2 eV and 25%, with differences under 50% off and 85% right in sign). RPBE met it. Trends between faces are barely tested. No measured case had a halogen, a precursor or a large ligand, or was on Mo or a silicide.", "A random 162 steps were searched again on PET-MAD alone, about three times as hard and from another seed. In rev-vdW-DF2 its top was over 0.1 eV lower (about 14% of a typical barrier) in 24, and that much higher in 11. Only 10 of the lower ones were converged saddles that lead to the products, and those were at most 0.5 eV lower.", "As a test of the program alone, VASP made r²SCAN+rVV10 single points on the same structures for 1099 steps of smaller fragments without spin. Its barriers differed from our DFT code's by a mean 0.004 eV (0.6% of their mean size), and by at most 0.03."], "outcome": "The top is a saddle that was converged on DFT's forces, with a negative curvature along its mode. DFT relaxations from its two sides gave the structures before and after it. Those could stop at 0.05 eV/Å, so either may be a shelf and no true minimum.", "top_above_the_reactants_eV": {"rev-vdW-DF2": 0.9, "r²SCAN+rVV10": 0.92, "optB88-vdW": 0.9, "RPBE": 0.99, "range": "0.09 eV, 10% of their mean size (0.02 eV without RPBE)"}, "reaction_energy_eV": {"rev-vdW-DF2": -0.18, "r²SCAN+rVV10": -0.31, "optB88-vdW": -0.11, "RPBE": 0.06, "range": "0.37 eV, 224% of their mean size (0.20 eV without RPBE)", "signs": "differ, but only by RPBE's"}, "rates": {"about": "By transition-state theory, at kT/h over the highest in free energy of the top and the two sides, with no tunnelling, diffusion or count of equivalent paths. Where two fragments meet, a constant is per site, and is to be multiplied by both coverages. The adsorbate's atoms vibrate harmonically on a rigid slab, with imaginary modes and those under 50 cm⁻¹ raised to that, which understates the entropy of what is loosely bound.", "°C": [200, 300, 400], "forward": {"rev-vdW-DF2_zero_point_change_to_the_top_eV": -0.02, "rev-vdW-DF2_prefactor_over_the_top_at_300_°C_per_s": "4.6e+12", "log10_rate_constant_per_s": {"rev-vdW-DF2": [3.3, 5.0, 6.2], "r²SCAN+rVV10": [3.1, 4.8, 6.0], "optB88-vdW": [3.2, 4.9, 6.1], "RPBE": [2.3, 4.2, 5.5], "range": [1.0, 0.8, 0.7], "range_without_RPBE": [0.2, 0.2, 0.2]}}, "backward": {"rev-vdW-DF2_zero_point_change_to_the_top_eV": 0.07, "rev-vdW-DF2_prefactor_over_the_top_at_300_°C_per_s": "1.1e+13", "log10_rate_constant_per_s": {"rev-vdW-DF2": [0.8, 3.0, 4.5], "r²SCAN+rVV10": [-0.8, 1.6, 3.3], "optB88-vdW": [1.5, 3.6, 5.0], "RPBE": [2.4, 4.3, 5.6], "range": [3.2, 2.7, 2.3], "range_without_RPBE": [2.3, 2.0, 1.7]}}}, "in_rev-vdW-DF2": {"apart": {"CH3CH*": "C to 3 Rh; H to 1 Rh", "CH3*": "C to 3 Rh", "CH*": "C to 3 Rh"}, "along_the_path": {"before": {"eV_against_the_top_on_the_structures_mesh": -0.71, "parting_C1–C3_Å": 1.51, "bonded": "C to 2 Rh"}, "top": {"eV_against_the_top_on_the_structures_mesh": 0.0, "parting_C1–C3_Å": 1.9, "bonded": "C to 3 Rh; C to 1 Rh"}, "after": {"eV_against_the_top_on_the_structures_mesh": -0.83, "parting_C1–C3_Å": 2.71, "bonded": "C to 3 Rh; C to 1 Rh"}}, "at_the_top": {"bonds_to_the_slab_Å": {"C1–Rh(s)": [2.02, 2.02, 2.04], "C3–Rh(s)": [2.26]}, "own_bonds_Å": {"C1–H2": 1.1, "C1–C3": 1.9, "C3–H4": 1.09, "C3–H5": 1.11, "C3–H6": 1.09}, "bader_charge_e": -0.24, "bader_charges_e": {"C1": -0.34, "H2": 0.1, "C3": -0.13, "H4": 0.04, "H5": 0.05, "H6": 0.04}, "work_function_eV": {"clean": 5.43, "with_it": 4.89}, "d_band_centre_of_the_bonded_atoms_when_clean_eV": -1.77, "largest_move_of_a_slab_atom_Å": 0.14, "wavenumbers_cm-1": "463i 91 250 289 346 410 472 546 769 830 1020 1183 1375 1384 2835 2941 3005 3081", "structure_Å": "C1 0.00 0.00 1.35; H2 -0.53 0.30 2.27; C3 1.38 -0.79 2.40; H4 0.73 -1.47 2.95; H5 2.33 -1.32 2.18; H6 1.63 0.12 2.95; Rh(s) 1.42 -0.82 0.14; Rh(s) 0.06 1.56 0.08; Rh(s) -1.32 -0.84 0.08"}}, "run_times": ["a search for a fragment's poses with the learned potential PET-MAD (70 atoms): 148 s on 16 vCPUs (AMD EPYC).", "a search for a step's saddles with the learned potential PET-MAD (70 atoms): 710 s on 16 vCPUs (AMD EPYC).", "rev-vdW-DF2 search for a saddle and its ends in our DFT code, with the learned potential PET-MAD choosing the steps (70 atoms): 359 s on 16 vCPUs (AMD EPYC).", "rev-vdW-DF2 relaxation of a slab in our DFT code (64 atoms): 27 s on 16 vCPUs (AMD EPYC).", "rev-vdW-DF2 single point on a slab in our DFT code, with a search for lower electronic states, 3 runs (64 to 70 atoms): 21 to 279 s each on 16 vCPUs (AMD EPYC).", "r²SCAN+rVV10 single point on a slab in our DFT code, with a search for lower electronic states, 2 runs (64 to 70 atoms): 103 to 134 s each on 16 vCPUs (AMD EPYC).", "optB88-vdW single point on a slab in our DFT code, with a search for lower electronic states, 2 runs (64 to 70 atoms): 43 to 52 s each on 16 vCPUs (AMD EPYC).", "RPBE single point on a slab in our DFT code, with a search for lower electronic states, 2 runs (64 to 70 atoms): 26 to 35 s each on 16 vCPUs (AMD EPYC).", "searches for saddles and their ends with a learned potential, and not DFT (70 atoms): 16 s on one shared H100.", "rev-vdW-DF2 force constants of an adsorbate by finite differences in our DFT code (70 atoms): 425 s on 16 vCPUs (AMD EPYC)."]}